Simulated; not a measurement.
{"formula": "BiVO4", "space_group": "I4_1/amd", "property": "relaxed structure and ground state", "method": {"name": "r²SCAN", "program": "dft", "spin_orbit_shift_from": {"band gap": "r²SCAN+SOC", "formation energy": "r²SCAN+SOC"}, "in_general": "The crystal is relaxed with density functional theory in a plane-wave PAW code, using r²SCAN, a meta-GGA functional, with spin. DFT starts from a learned potential's guess (PET-MAD or PET-OMat) where that lies near the starting structure, and from the starting structure too where the guess goes far. A few collinear magnetic orders are tried wherever a moment survives, and the relaxation keeps the starting symmetry unless such an order lowers it. All this is at 0 K, for perfectly ordered crystals, without zero-point energy, spin–orbit coupling, a Hubbard U or long-range dispersion forces."}, "structure": {"origin_choice": 2, "cell": {"a": 7.303, "c": 6.441}, "sites": [["Bi", "4a", 0, 0.75, 0.125], ["V", "4b", 0, 0.25, 0.375], ["O", "16h", 0, 0.0689, 0.2059]], "relaxed_in": "r²SCAN", "starting_structure": "a measured one from the Crystallography Open Database", "before_relaxation": {"space_group": "I4_1/amd", "origin_choice": 2, "cell": {"a": 7.303, "c": 6.584}, "sites": [["Bi", "4a", 0, 0.75, 0.125], ["V", "4b", 0, 0.25, 0.375], ["O", "16h", 0, 0.072, 0.208]]}}, "values": {"volume_Å3_per_atom": 14.32, "density_g_per_cm3": 6.26, "formation_energy_eV_per_atom": -2.115, "cohesive_energy_eV_per_atom": 5.17, "band_gap_eV": 2.86, "least_direct_gap_eV": 2.86, "formation_energy_with_spin_orbit_eV_per_atom": -2.019, "band_gap_with_spin_orbit_eV": 2.66, "magnetic_order": "none"}, "measured": ["Measured at an unlisted temperature: a = 7.303 Å and c = 6.584 Å (Neues Jahrbuch für Mineralogie, Monatshefte, page 151, 1981; COD 9011741). The relaxed volume is 2.2% smaller. In the measured cell, the relaxed fractional coordinates put every atom within 0.03 Å of its measured place."], "notes_on_the_results": {"notes": ["Relaxed BiVO₄: space group I4_1/amd, 12 atoms in the primitive cell, 14.32 Å³ per atom, 6.26 g/cm³", "Neighbours: Bi has 8 O (4 at 2.39 and 4 at 2.51 Å) [distorted BiO₈ triangular dodecahedron]. V has 4 O at 1.71 Å [VO₄ tetrahedron, angles 101 to 114°]. O has 1 V at 1.71 Å and 2 Bi at 2.39 and 2.51 Å. The shortest Bi–V distance is 3.22 Å, Bi–Bi 3.99 Å and V–V 3.99 Å.", "Formation energy: −2.115 eV per atom, from rhombohedral Bi (space group R-3m), bcc V (space group Im-3m) and O₂ molecules.", "Magnetism: no moments survive from a start with parallel spins.", "Band gap (r²SCAN): 2.86 eV, direct, at a point near k = (0.02, 0, 0.66). Here k is in the reciprocal axes of the conventional cell.", "Band gap in r²SCAN, with spin–orbit coupling: 2.66 eV, against 2.86 eV without it. With it the gap is direct, or nearly so.", "In r²SCAN the coupling raises the formation energy by 0.096 eV per atom, to −2.019."]}, "run_times": {"this_calculation": ["r²SCAN single point, 3 runs (12 atoms): from 4 s (4×4×4 k-mesh, spin-polarised) to 7 s (32 k-points) on 4 vCPUs, summing to 18 s.", "r²SCAN relaxation (12 atoms, 4×4×4 k-mesh, 7 steps): 8 s on 4 vCPUs (AMD EPYC).", "r²SCAN single point with band energies, 3 runs (12 atoms, 4×4×4 k-mesh): from 6 s (bands at 61 k-points) to 9 s (bands at 32 k-points) on 4 vCPUs, summing to 23 s.", "r²SCAN+SOC single point with band energies, 2 runs (12 atoms, 32 k-points): 28 s (bands at 13 k-points) and 35 s (with a search for the band edges over many further k-points) on 4 vCPUs (Intel Xeon Platinum 8488C).", "Together these used 7.5 vCPU-minutes."]}}